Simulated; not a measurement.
{"formula": "CaMn(SO4)2", "space_group": "P-3m1", "property": "magnetocrystalline anisotropy and orbital moments", "method": {"name": "r²SCAN with spin–orbit coupling, in the projected form, by second variation", "program": "dft", "known_error": "On insulators with first-row d³ or high-spin d⁵ ions in our tests, it missed the measured anisotropy by up to 0.35 meV per magnetic atom. On eight of those in the DFT code, second variation missed by up to 0.13 meV, which was half of that crystal's measured value, and gave the wrong sign for one with a tiny anisotropy. r²SCAN has no unique form for spins that can tilt. On 60 random magnets with small cells, in the DFT code but with older PAW data and coarser k-meshes, the spin–orbit part in its multicollinear form, which we trust less, differed from the projected form's by a median of 21%, and had the other sign for 6. In the projected form, second variation came within 10% of self-consistent runs for 56 of the 58 of those that had both."}, "notes": ["These values belong to the calculated collinear order, which may well not be the real one, and another order would have others.", "Spin–orbit coupling is added to the collinear state by second variation. In r²SCAN the spin moments within atomic spheres are Mn ±4.27 μB. This calculation leaves out the U, so its moments and gap differ from the ground state's. Without spin–orbit coupling, and on a rough k-mesh, the gap is about 4.0 eV.", "The anisotropy is for 0 K, and includes the dipolar energy.", "The remaining notes are on the crystal's structure and ground state.", "In our tests on oxides of divalent Mn or Ni, the gap in r²SCAN with a U was mostly too narrow, by up to 1.8 eV.", "r²SCAN+U can choose the wrong magnetic order, or give one to a crystal that really has none."], "values": {"anisotropy_constant_MJ_per_m3": 0.0001, "anisotropy_energy_meV_per_magnetic_atom": 0.0001, "hard_axis": "[0.50 1 −0.01]", "direction_is_clear_of_the_known_error": false}, "structure": {"cell": {"a": 5.148, "c": 6.804}, "sites": [["Ca", "1a", 0, 0, 0], ["Mn", "1b", 0, 0, 0.5], ["S", "2d", "1/3", "2/3", 0.2119], ["O", "2d", "1/3", "2/3", -0.0033], ["O", "6i", 0.1764, 0.8236, 0.2835]], "relaxed_in": "r²SCAN+U (U = 1.7 eV on Mn)", "starting_structure": "a calculated one from the Alexandria database"}, "ground_state": {"method": "r²SCAN+U", "program": "dft", "energy_above_hull_meV_per_atom": 51, "magnetic_order": "antiferromagnetic"}, "notes_on_the_results": {"notes": ["In the calculated order, spins are opposed in 2/3 of the Mn–Mn pairs at 5.15 Å and in none at 6.80 Å. The real crystal's pattern can be another.", "The easiest direction comes out as [0.01 0.03 1]. Spins along a cost 0.0001 meV per magnetic atom more, and along [0.50 1 −0.01], the hardest, 0.0527. The barrier between the first two is K = 0.0001 MJ/m³. K is less than semilocal functionals usually miss by in an insulator, so which direction is easier isn't settled. The order has less symmetry than the crystal, and this is for the domain whose spins are reversed by the shortest step along [110] and kept by that along a.", "In meV per magnetic atom, the energy along a less that along [0.01 0.03 1] is made of −0.0017 from spin–orbit coupling in second variation and +0.0019 from the dipolar fields between the atoms (without a sample's shape). Half the change in each element's spin–orbit energy is Ca +0.0002, Mn +0.0024, S −0.0008, O −0.0034. That splits what two elements cause together equally between them, and would add up to the first part if second order were exact.", "Orbital moments projected on orthogonalised (Löwdin) atomic orbitals are all under 0.002 μB.", "The dipolar part is summed over the spin density of the run without spin–orbit coupling. It leaves out each atom's field on itself, taking an atom to be all the points that lie nearest to it. With touching spheres as the atoms, it would be −0.0101 meV per magnetic atom, in place of +0.0019.", "In its projected form, r²SCAN sees the spin density only along the direction that is being tested, so a tilt of the spins away from that direction has no exchange field.", "The finest k-mesh has 256 points, with a smearing of 0.05 eV. The directions are compared by their free energies at that smearing. The PAW data and the cutoff, of 594 eV, are the defaults of the DFT code."]}, "run_times": {"this_property": ["r²SCAN single point (24 atoms, 32 k-points, spin-polarised): 21 s on 4 vCPUs (Intel Xeon).", "NumPy and SciPy, dipolar sum over the spin density: 17 s on 4 vCPUs (Intel Xeon).", "r²SCAN single point with force-theorem magnetic anisotropy, continued from the converged state, 2 runs (24 atoms, 32 k-points, spin-polarised): 71 s and 4.1 min (256-point k-mesh for the non-self-consistent bands) on 4 vCPUs (Intel Xeon).", "Together these used 24 vCPU-minutes."]}}